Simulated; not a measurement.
{"formula": "CrBr3", "space_group": "R-3", "property": "band gap and magnetic moments under pressure", "method": {"name": "r²SCAN+U+rVV10 (U = 1 eV on Cr), from cells of slightly less and more volume with the shape and atoms relaxed, at 0 K", "program": "dft", "known_error": "In our tests of r²SCAN on nine mostly stiff crystals without moments, the gap's dE/d ln V was on average 1.0 eV from the measured one and its dE/dP 7 meV per GPa, though a soft crystal's error per GPa can be many times that, and those tests say nothing of a magnet's slopes."}, "notes": ["Its molecules, chains or layers are only weakly bound to one another, so the modulus, and any slope per GPa, is rough.", "The remaining notes are on the crystal's structure and ground state.", "In our tests on five chlorides and bromides, the gap in r²SCAN with a U was up to 1.5 eV too narrow.", "r²SCAN+U+rVV10 can choose the wrong magnetic order, or give one to a crystal that really has none."], "caution": "Some of these results are doubtful; see the notes after them.", "structure": {"cell": {"a": 6.34, "c": 18.343}, "sites": [["Cr", "6c", 0, 0, 0.1664], ["Br", "18f", -0.0184, 0.3159, 0.0883]], "relaxed_in": "r²SCAN+U+rVV10 (U = 1 eV on Cr)", "starting_structure": "a measured one from the Crystallography Open Database"}, "values": {"gap_slope_with_pressure_meV_per_GPa": -25.3, "gap_slope_with_log_volume_eV": 0.48, "least_direct_gap_slope_with_log_volume_eV": 0.37, "log_moment_slope_with_log_volume": 0.12, "hydrostatic_bulk_modulus_GPa": 19.0}, "measured": ["Measured: bulk modulus 23 GPa (rhombohedral layered, ambient-pressure phase, 300 K, high-pressure X-ray powder diffraction)."], "ground_state": {"method": "r²SCAN+U+rVV10", "program": "dft", "energy_above_hull_meV_per_atom": 0, "band_gap_eV": 2.09, "magnetic_order": "ferromagnetic"}, "notes_on_the_results": {"notes": ["With 2% less and more volume (steps of 0.02 in ln V), and the shape and atoms relaxed, in the same magnetic order, the pressure changes by +0.42 and −0.35 GPa, which is a bulk modulus of 19.0 GPa. Each 1% of volume changes a by 0.18% and c by 0.63%.", "The r²SCAN+U+rVV10 gap changes by −10 meV when squeezed and by +9 meV when stretched, so dE/d ln V is 0.48 eV and dE/dP is −25.3 meV per GPa.", "The least direct gap changes by −7 meV when squeezed and by +7 meV when stretched, so its dE/d ln V is 0.37 eV and its dE/dP is −19.2 meV per GPa.", "The integral of the spin density's size, which is 0.88 μB per atom, changes by −0.24% when squeezed and by +0.23% when stretched, so d ln m/d ln V is 0.12. The net moment doesn't change.", "A slope of under 1 eV in the volume is within the method's error, so even its sign is unsure."]}, "run_times": {"this_property": ["r²SCAN+U+rVV10 relaxation in a fixed cell, 5 runs (8 atoms, 200 k-points, spin-polarised): from 6 s (1 step) to 16 s (4 steps) on 16 vCPUs (AMD EPYC), summing to 54 s.", "r²SCAN+U+rVV10 single point with band energies, 3 runs (8 atoms, 200 k-points, spin-polarised): from 9 s (bands at 44 k-points) to 12 s (bands at 42 k-points) on 16 vCPUs (AMD EPYC), summing to 31 s.", "Together these used 23 vCPU-minutes."]}}